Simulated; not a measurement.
{"formula": "HfNiPtAl", "space_group": "F-43m", "property": "plasma frequency and Fermi velocity", "method": {"name": "r²SCAN", "program": "The DFT code and BoltzTraP2 26.3.1", "known_error": "In our tests on 28 metals, its plasma frequencies missed the measured ones by 13% in the median and were mostly too high, most of all in the magnets Fe and FeSn, at 1.7 and 2.6 times the measured."}, "notes": ["BoltzTraP2 interpolated the bands from 120 irreducible k-points. The sums over the Fermi surface are at 300 K, without spin–orbit coupling. The plasma frequency is Drude's, unscreened. All electrons are taken to have one mean free path λ, which isn't calculated. Correlations that make electrons heavier are left out."], "values": {"plasma_frequency_eV": 4.92, "rms_fermi_velocity_1e5_m_per_s": 4.95, "resistivity_times_mean_free_path_1e-16_ohm_m2": 10.2}, "structure": {"cell": {"a": 6.249}, "sites": [["Hf", "4a", 0, 0, 0], ["Ni", "4c", 0.25, 0.25, 0.25], ["Pt", "4d", 0.75, 0.75, 0.75], ["Al", "4b", 0.5, 0.5, 0.5]], "relaxed_in": "r²SCAN", "starting_structure": "a calculated one from the Open Quantum Materials Database"}, "ground_state": {"method": "r²SCAN", "program": "dft", "energy_above_hull_meV_per_atom": 85, "magnetic_order": "none"}, "notes_on_the_results": {"notes": ["On their own k-mesh, these sums have 0.58 states per eV and atom at the Fermi level."]}, "run_times": {"this_property": ["r²SCAN single point with band energies, 3 runs (4 atoms, 9×9×9 k-mesh): from 8 s (bands at 56 k-points) to 17 s (bands at 320 k-points) on 4 vCPUs, summing to 36 s.", "BoltzTraP2, band interpolation and Boltzmann transport, 2 runs (4 atoms, 3 bands): 5 s (56 irreducible k-points) and 5 s (120 irreducible k-points) on 4 vCPUs (AMD EPYC).", "Together these used 3.1 vCPU-minutes."]}}